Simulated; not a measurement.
{"formula": "LiBa2EuCu4O8", "space_group": "Amm2", "property": "band gap", "method": {"name": "HSE06, without phonons or spin–orbit coupling", "program": "dft", "known_error": "In our tests HSE06 left no gap in two magnets that are measured to have one of about 1 eV or more."}, "notes": ["The calculation keeps the crystal's symmetry, so it could miss a gap that needs orbitals or charges to order, or atoms to pair.", "The remaining notes are on the crystal's structure and ground state.", "r²SCAN can make the volume of a compound of divalent Eu 5% too small. It also binds trivalent Eu too weakly, by about 0.6 eV for each Eu atom beyond its usual error, in our test against measurement. r²SCAN binds monovalent Cu in oxides too weakly against divalent Cu and the metal, by about 0.1 eV for each Cu atom in our test against measurement. So it makes Cu₂O unstable against CuO and Cu, though the real one is stable.", "r²SCAN can give a metal moments that are too large, or that the real one lacks, and can choose the wrong order."], "caution": "The crystal's structure or ground state is in some doubt; see the notes after the results.", "values": {"band_gap_eV": 0.0}, "structure": {"cell": {"a": 3.911, "b": 3.864, "c": 28.47}, "sites": [["Li", "2a", 0, 0, 0], ["Ba", "2a", 0, 0, 0.2237], ["Ba", "2b", 0.5, 0, 0.4291], ["Eu", "2a", 0, 0, 0.0954], ["Cu", "2a", 0, 0, 0.8664], ["Cu", "2b", 0.5, 0, 0.5379], ["Cu", "2b", 0.5, 0, 0.6525], ["Cu", "2b", 0.5, 0, 0.7959], ["O", "2a", 0, 0, 0.5353], ["O", "2a", 0, 0, 0.6445], ["O", "2a", 0, 0, 0.8004], ["O", "2a", 0, 0, 0.9333], ["O", "2b", 0.5, 0, 0.0359], ["O", "2b", 0.5, 0, 0.1445], ["O", "2b", 0.5, 0, 0.7319], ["O", "2b", 0.5, 0, 0.8618]], "relaxed_in": "r²SCAN", "starting_structure": "a calculated one from the Materials Project"}, "ground_state": {"method": "r²SCAN", "program": "dft", "energy_above_hull_meV_per_atom": 40, "band_gap_eV": 0.0, "magnetic_order": "antiferromagnetic"}, "notes_on_the_results": {"notes": ["The remaining notes are on the crystal's structure and ground state.", "The crystal's relaxation began in space group P1 with 16 atoms in the primitive cell, and ended within 0.03 Å of the higher symmetry of space group Amm2.", "Its Eu has a moment of about 6 μB, which marks it as trivalent, or nearly so. The real trivalent ion has no moment in its ground state, since its orbital moment, which is left out here, cancels its spin. r²SCAN also puts its one empty majority-spin 4f level at or just above the Fermi level, which closes any real gap or makes it far too narrow.", "r²SCAN puts europium's filled 4f states too high, which often closes a gap. In that functional the crystal's electrons nearly fill whole bands, so the real one may well be a semiconductor."]}, "run_times": {"this_property": ["HSE06 single point with band energies, 2 runs (32 atoms, 50 k-points, bands at 12 k-points, spin-polarised): 4.9 to 7.2 min each on 32 vCPUs (Intel Xeon).", "PBEsol+U single point, 2 runs (32 atoms, 9 k-points, spin-polarised): 49 to 69 s each on 4 vCPUs (Intel Xeon).", "PBEsol+U search for the lowest filling of the orbitals (32 atoms, 9 k-points, spin-polarised, light settings): 13 min on 4 vCPUs (Intel Xeon).", "Together these used 7.4 vCPU-hours."]}}